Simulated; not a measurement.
{"formula": "SrPd2Bi3", "space_group": "C2/m", "property": "electric field gradients and quadrupole couplings", "method": {"name": "r²SCAN+rVV10", "program": "our DFT code", "known_error": "In our tests on 74 crystals, 83 quadrupole couplings of various elements lay typically 10% from the measured ones, and within 25% four times in five, though small ones can be far off."}, "notes": ["The gradients are for atoms at rest. Vzz is the tensor's principal value of largest size. A coupling is the size of eQVzz/h, for the isotope's tabulated quadrupole moment Q (Stone, IAEA, INDC(NDS)-0833, 2021, and for Bi arXiv:2503.19488). A site's number counts its element's sites in the structure's order. The gradients are calculated with harder PAW data than usual, which can change the gradients at elements other than Bi by about a tenth.", "Spin–orbit coupling is left out, which can move the gradients at and beside Bi. In our tests it moved some heavy elements' by next to nothing, and Bi's in Bi₂Se₃ by over half."], "caution": "Some of these results are doubtful; see the notes after them.", "values": {"sites": {"Sr": {"Vzz_1e21_V_per_m2": 4.06, "asymmetry": 0.55, "isotope": "87Sr", "quadrupole_coupling_size_MHz": 29.9, "highest_NQR_line_MHz": 4.87}, "Pd1": {"Vzz_1e21_V_per_m2": 1.68, "asymmetry": 0.03, "isotope": "105Pd", "quadrupole_coupling_size_MHz": 26.9, "highest_NQR_line_MHz": 8.06}, "Pd2": {"Vzz_1e21_V_per_m2": -8.58, "asymmetry": 0.42, "isotope": "105Pd", "quadrupole_coupling_size_MHz": 137, "highest_NQR_line_MHz": 39.8}, "Bi1": {"Vzz_1e21_V_per_m2": -29.8, "asymmetry": 1.0, "isotope": "209Bi", "quadrupole_coupling_size_MHz": 304, "highest_NQR_line_MHz": 46.4}, "Bi2": {"Vzz_1e21_V_per_m2": -39.2, "asymmetry": 0.86, "Vzz_axis": "at 21° to its shortest bond (to Pd)", "isotope": "209Bi", "quadrupole_coupling_size_MHz": 400, "highest_NQR_line_MHz": 62.5}, "Bi3": {"Vzz_1e21_V_per_m2": 36.3, "asymmetry": 0.26, "Vzz_axis": "at 79° to its shortest bond (to Pd)", "isotope": "209Bi", "quadrupole_coupling_size_MHz": 370, "highest_NQR_line_MHz": 61.4}}}, "structure": {"cell": {"a": 17.099, "b": 4.367, "c": 9.051, "beta": 111.86}, "sites": [["Sr", "4i", 0.1208, 0, 0.1251], ["Pd", "4i", 0.191, 0, 0.6487], ["Pd", "4i", 0.4885, 0, 0.1472], ["Bi", "4i", 0.0326, 0, 0.682], ["Bi", "4i", 0.3184, 0, 0.1451], ["Bi", "4i", 0.3371, 0, 0.5589]], "relaxed_in": "r²SCAN+rVV10", "starting_structure": "a calculated one from the Alexandria database"}, "ground_state": {"method": "r²SCAN+rVV10", "program": "our DFT code", "energy_above_hull_meV_per_atom": 128, "magnetic_order": "none"}, "notes_on_the_results": {"notes": ["By Löwdin's projections, Bi1's p orbital along the axis of Vzz holds 1.13 electrons, and the two across it 0.99 each on average; Bi2's p orbital along the axis of Vzz holds 1.22 electrons, and the two across it 1.03 each on average; Bi3's p orbital along the axis of Vzz holds 0.99 electrons, and the two across it 1.13 each on average. These counts move charge from anions to cations, so they compare only between sites with like neighbours, and to about 0.03 electron. In our tests an imbalance of under 0.2 electron followed the gradient poorly.", "The gradient at Pd1 and Pd2 is what is left of large parts that cancel. In our repeats of gradients over 0.3 × 10²¹ V/m² that passed our other checks, our DFT code's and VASP's sizes differed by over a quarter at 3 of 36 sites of Pd and 12 of 55 of Pt.", "At Sr, Pd1 and Pd2, a coarser mesh of k-points may change the gradient by up to a quarter, or by 0.04 × 10²¹ V/m² where it is small.", "Where the asymmetry is near 1, Vzz's sign and axis say little."]}, "run_times": {"this_property": ["Our DFT code, r²SCAN+rVV10 single point with electric field gradients, 2 runs (12 atoms, 800 eV cutoff): 1.8 min (360 k-points) and 4.0 min (648 k-points) on 16 vCPUs (Intel Xeon).", "Our DFT code, r²SCAN+rVV10 single point (12 atoms, 360 k-points): 64 s on 16 vCPUs (Intel Xeon).", "Together these used 1.8 vCPU-hours."]}}